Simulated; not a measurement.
{"formula": "Rb3Cd2F7", "space_group": "I4/mmm", "property": "spin–orbit splittings at the band edges", "method": {"name": "r²SCAN with spin–orbit coupling", "program": "dft", "known_error": "In our tests on 11 semiconductors with no atom heavier than tellurium, r²SCAN's split-off energies were typically 5% under the measured ones (in Carrier and Wei, arXiv:cond-mat/0403409), while its gaps are usually too narrow, and its spin splittings have had only one test against measurement (Sakano et al., arXiv:1205.3005)."}, "notes": ["The bands, and so the gap, were made self-consistent with spin–orbit coupling, with no atom moved.", "The crystal has an inversion, which with time reversal keeps every level twofold, so no band's spins are split.", "Coordinates of k are in the reciprocal axes of the conventional cell.", "The remaining notes are on the crystal's structure and ground state.", "The gap of a halide in r²SCAN is typically 25 to 35% too narrow, by our tests."], "structure": {"cell": {"a": 4.416, "c": 22.637}, "sites": [["Rb", "2a", 0, 0, 0], ["Rb", "4e", 0, 0, 0.1844], ["Cd", "4e", 0, 0, 0.402], ["F", "2b", 0, 0, 0.5], ["F", "4e", 0, 0, 0.3048], ["F", "8g", 0, 0.5, 0.0957]], "relaxed_in": "r²SCAN", "starting_structure": "a calculated one, made by putting other elements into a structure from the Materials Project or the Crystallography Open Database and relaxing it with the learned potential PET-OMat"}, "values": {"r²SCAN_gap_without_the_coupling_eV": 4.34, "r²SCAN_gap_with_the_coupling_eV": 4.33, "valence_top_at": "near k = (0.5, 0.5, 0.25)", "conduction_bottom_at": "Γ", "valence_spin_splitting_meV": 0, "valence_spin_splitting_coefficient_α_eV_Å": 0, "conduction_spin_splitting_meV": 0, "conduction_spin_splitting_coefficient_α_eV_Å": 0}, "ground_state": {"method": "r²SCAN", "program": "dft", "energy_above_hull_meV_per_atom": 0, "magnetic_order": "none"}, "notes_on_the_results": {"notes": ["Without the coupling, the valence edge at the zone-boundary point k = (0.5, 0.5, 0.5) has three levels within 51 meV. With it, the second pair of levels there lies 1.4 meV lower than the first, and the third 53 meV lower. The closest fit to one threefold level has a split-off energy of 1.5 meV. That doesn't count as a value, since unrelated levels can fit so small an energy by chance.", "Without the coupling, the conduction edge isn't a threefold level that lies clear of the other bands, so it gets no split-off energy."]}, "run_times": {"this_property": ["r²SCAN+SOC single point with band energies (12 atoms, 49 k-points, with a search for the band edges over many further k-points): 10 s on 16 vCPUs (Intel Xeon)."]}}